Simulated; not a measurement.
{"property": "XPS core-level shifts at a defect", "host": "bulk 2H-MoS₂", "formula": "MoS2", "space_group": "P6_3/mmc", "defect": "O on a site of S next to Ta on a site of Mo", "symbol": "O_S–Ta_Mo(-1)", "charge": -1, "series": ["Core-level shifts of Ta in bulk 2H-MoS₂", "Core-level shifts of O in bulk 2H-MoS₂", "Core-level shifts of the host's atoms around a guest on a site of S next to Ta on a site of Mo in bulk 2H-MoS₂"], "method": "Every value is calculated by DFT, and not measured, in the plane-wave PAW program VASP 6.6.1. The cell has 120 sites, on the measured lattice (Physical Review B 65, 0921051, 2002), with one mean-value k-point, a cutoff of 410 eV and the PAW files Mo_sv, O, S_GW and Ta_pv. The start is the lowest state of this charge in an earlier search of many sites, shapes and spins, in r²SCAN and HSE06. Its relaxation is in the meta-GGA r²SCAN, as a closed shell. That state's bonds, charges and core levels are used to choose at most three atoms, within 5.5 Å of the defect. On that structure, r²SCAN, the screened hybrid HSE06 and the GGA PBEsol give each one's binding energy as the difference of two total energies (ΔSCF), without and with a whole core hole. Its electron leaves the cell, the valence electrons relax, and the atoms and the other core electrons are held. The hole has no spin, and there is no spin–orbit coupling. Such an energy holds a constant of the PAW file, so only its shift is given, from a reference in the same supercell. Our own code aligns each cell with the perfect one by its far atoms' core levels, and takes out the potential of a charged defect's images, as Kumagai and Oba's point charges (Phys. Rev. B 89, 195205) in the crystal's calculated static permittivity. Bader charges are from critic2, with the smooth valence density summed in the whole density's basins, so they can differ from all-electron ones. The warm-ups start from neutral atoms' density, which in a charged cell draws a harmless warning from VASP's mixer (BRMIX).", "definitions": "A positive shift is to a higher binding energy. It's that between two peaks of one sample, with one Fermi level, in the limit of few defects. A defect that moves the Fermi level also moves all the peaks together, which isn't counted. A charged defect's own potential is counted, with no screening by free carriers or by a nearby defect of the other sign. The initial-state part is from the Kohn–Sham core level in the ground state, and the screening part is the rest, which is negative where the electrons screen the hole better than at the reference. The final state is the one that an SCF with a closed shell reached, and there are no satellites, widths or intensities. Few atoms lie beside a dilute defect, so a shift doesn't show that its peak could be seen. A small v is a vacancy.", "lab_check": "This method missed its lab check, whose mark was a mean miss of 25%. On 36 shifts of a host's atom with one or two known bonds changed, r²SCAN's mean miss was 0.63 eV, or 56% of the measured shifts' mean size (59% in HSE06 and 52% in PBEsol). Of the 34 that were measured at 0.3 eV or more, it gave 33 the right sign and 1 almost no shift, but it gave the smaller shift of Si–H in silicon the wrong sign. All are lines of O, C, Si, Ge or As, so no metal's line was checked, and none was measured at a lone defect in a bulk crystal. They are of the same bond at a surface, at an interface or in a film, where its strain, screening and charge differ. Our shift was too large in 13 of the 14 where our defect was charged (mostly O–H), and too small in 15 of the 22 where it was neutral. On 6 shifts between two forms of a guest, mostly in heavily doped or implanted samples, r²SCAN's mean miss was 2.55 eV (89%), with every sign right. Most of that miss is from two shifts in SiO₂ between forms of opposite charge, which it made about 2.5 times too large.", "known_error": "In our tests in r²SCAN, a cell about twice as large moved 35 shifts at 16 charged defects by a mean 0.02 eV (1.5% of their mean size) and at most 0.08, and 12 shifts at 6 neutral ones by a mean 0.04 eV (6%) and at most 0.15, at a deep defect in silicon. A cutoff of 600 eV with harder PAW files for the light elements moved 20 shifts by a mean 0.01 eV (0.7%). Like atoms' core levels in the perfect cells differ by up to 0.04 eV, and mostly by under 0.01, so a shift of under 0.1 eV means little. Searching 61 defects again, with three times the random moves, found a lower state at 7 of their 183 stable charges (4%).", "notes": ["In our test on one pair of gas molecules, the frozen core of this PAW file for Ta made the Ta 4f shift 16% larger than all-electron ΔSCF's in PySCF.", "In our test on one pair of gas molecules, the frozen core of this PAW file for Mo made the Mo 3d shift 7% larger than all-electron ΔSCF's in PySCF."], "lines": [{"line": "Ta 4f", "atom": "Ta1", "which": "the defect's own Ta", "neighbours_in_r²SCAN": "1 O at 2.06 Å and 5 S at 2.44 to 2.45 Å", "Bader_charge_in_r²SCAN_e": 1.88, "against": "the line of Ta_Mo(-1) in the same crystal", "shift_eV": {"r²SCAN": 0.25, "HSE06": 0.26, "PBEsol": 0.22}, "agreement_between_methods": "The three methods agree on the sign. They span 0.04 eV, or 16% of their mean size.", "parts_in_r²SCAN_eV": {"initial_state": 0.22, "screening": 0.03}, "alignment_and_images_included_in_r²SCAN_eV": -0.06, "reference_sites_in_r²SCAN": [{"neighbours": "6 S at 2.44 Å", "Bader_charge_e": 1.75}]}, {"line": "O 1s", "atom": "O2", "which": "the defect's own O", "neighbours_in_r²SCAN": "1 Ta at 2.06 Å and 2 Mo at 2.08 Å", "Bader_charge_in_r²SCAN_e": -1.09, "against": "the line of O_S(0) in the same crystal", "shift_eV": {"r²SCAN": -0.51, "HSE06": -0.53, "PBEsol": -0.51}, "agreement_between_methods": "The three methods agree on the sign. They span 0.02 eV, or 4% of their mean size.", "parts_in_r²SCAN_eV": {"initial_state": -0.66, "screening": 0.15}, "alignment_and_images_included_in_r²SCAN_eV": -0.3, "reference_sites_in_r²SCAN": [{"neighbours": "3 Mo at 2.06 to 2.07 Å", "Bader_charge_e": -1.03}]}, {"line": "Mo 3d", "atom": "Mo4", "which": "the Mo whose bonds the defect changes most, or one of several such, which is on or near a site of its own, 2.1 Å from the nearest part of the defect", "neighbours_in_r²SCAN": "1 O at 2.08 Å and 5 S at 2.39 to 2.42 Å", "Bader_charge_in_r²SCAN_e": 1.35, "against": "the line of Mo in the perfect crystal", "shift_eV": {"r²SCAN": -0.28, "HSE06": -0.29, "PBEsol": -0.27}, "agreement_between_methods": "The three methods agree on the sign. They span 0.02 eV, or 7% of their mean size.", "parts_in_r²SCAN_eV": {"initial_state": -0.27, "screening": -0.01}, "alignment_and_images_included_in_r²SCAN_eV": -0.36, "reference_sites_in_r²SCAN": [{"neighbours": "6 S at 2.40 Å", "Bader_charge_e": 1.26}]}], "structure_in_r²SCAN": {"shape": "One Ta lies on a 6-fold site of Mo, with 1 O at 2.06 Å, 5 S at 2.44 to 2.45 Å and 2 Mo at 3.06 Å. One O lies 0.51 Å from a 3-fold site of S, with 1 Ta at 2.06 Å and 2 Mo at 2.08 Å. Those two atoms are 2.06 Å apart.", "largest_force_eV_per_Å": 0.03, "triplet_above_the_closed_shell_at_this_structure_and_k_point_eV": 1.2, "nearest_and_most_shifted_atoms": {"columns": "atom, x, y and z (Å from the defect's middle), Bader charge (e), and initial-state shift (eV; Mo 3d, O 1s, S 2p and Ta 4f) from its own site in the perfect crystal, or for one of the defect's own atoms from its reference", "rows": ["Ta1 0.000 -0.881 0.533 +1.88 +0.22", "O2 0.000 0.881 -0.532 -1.09 -0.66", "Mo3 -1.531 1.765 0.556 +1.36 -0.27", "Mo4 1.531 1.765 0.556 +1.35 -0.27", "S5 -1.594 -1.889 2.078 -0.73 -0.70", "S6 1.594 -1.889 2.077 -0.73 -0.69", "S7 -1.584 -1.850 -1.055 -0.73 -0.73", "S8 1.584 -1.850 -1.055 -0.73 -0.73", "S9 0.000 0.901 2.213 -0.71 -0.75", "S10 1.558 3.566 -1.038 -0.65 -0.39", "S11 -1.558 3.566 -1.038 -0.65 -0.39", "S12 -3.113 0.875 -1.030 -0.65 -0.43", "S13 3.114 0.875 -1.030 -0.65 -0.43", "Mo14 -3.176 -0.950 0.516 +1.23 -0.49", "Mo15 3.176 -0.951 0.516 +1.23 -0.49", "Mo16 -1.585 -3.715 0.501 +1.23 -0.49", "Mo17 1.585 -3.716 0.499 +1.23 -0.50"]}, "references": {"O_S(0)": "One O lies 0.50 Å from a 3-fold site of S, with 3 Mo at 2.06 to 2.07 Å.", "Ta_Mo(-1)": "One Ta lies on a 6-fold site of Mo, with 6 S at 2.44 Å."}, "primitive_cell_Å": ["3.1690 0.0000 0.0000", "-1.5845 2.7444 0.0000", "0.0000 0.0000 12.3240"], "supercell_matrix": [[4, 0, 0], [0, -1, -1], [3, 5, 0]], "nearest_image_Å": 12.7}, "run_times": ["r²SCAN relaxation in VASP, with core levels and a triplet's single point, 3 runs (120 atoms): 578 to 622 s each on 16 vCPUs (AMD EPYC, Intel Xeon).", "r²SCAN relaxation of the perfect cell in VASP, with core levels (120 atoms): 295 s on 16 vCPUs (AMD EPYC).", "r²SCAN single point in VASP, and its Bader charges in critic2, 4 runs (120 atoms): 214 to 639 s each on 16 vCPUs (AMD EPYC, Intel Xeon).", "r²SCAN single points without a core hole and with each, in VASP, from a semilocal warm-up, 5 runs (120 atoms): 456 to 1,222 s each on 16 vCPUs (AMD EPYC, Intel Xeon).", "HSE06 single point without a core hole, in VASP, from a semilocal warm-up, 4 runs (120 atoms): 1,136 to 3,062 s each on 16 vCPUs (AMD EPYC).", "HSE06 single point with a core hole, in VASP, from a semilocal warm-up, 7 runs (120 atoms): 1,043 to 1,817 s each on 16 vCPUs (AMD EPYC, Intel Xeon).", "PBEsol single points without a core hole and with each, in VASP, from a semilocal warm-up, 5 runs (120 atoms): 191 to 490 s each on 16 vCPUs (AMD EPYC, Intel Xeon).", "PBEsol single point without a core hole, in VASP, from a semilocal warm-up (120 atoms): 118 s on 16 vCPUs (AMD EPYC)."]}